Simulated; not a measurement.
{"formula": "SrZn", "space_group": "Cmcm", "property": "a calculation that gave no result", "of": {"calculation": "magnetocrystalline anisotropy", "settings": {"functional": "r2SCAN", "self-consistent": false}}, "method": {"name": "magnetocrystalline anisotropy, for the crystal as relaxed in r²SCAN", "program": "dft"}, "caution": "The crystal's structure or ground state is in some doubt; see the notes after the results.", "structure": {"cell": {"a": 4.759, "b": 11.48, "c": 4.584}, "sites": [["Sr", "4c", 0, 0.1445, 0.25], ["Zn", "4c", 0, 0.4479, 0.25]], "relaxed_in": "r²SCAN", "starting_structure": "a calculated one from the Alexandria database"}, "ground_state": {"method": "r²SCAN", "program": "dft", "energy_above_hull_meV_per_atom": 0, "magnetic_order": "ferromagnetic", "kind_of_order_is_decided_in_this_method": false}, "notes_on_the_results": {"notes": ["The anisotropy is not settled, since the spins' response to spin–orbit coupling could not be solved.", "The remaining notes are on the crystal's structure and ground state.", "The magnetic order is undecided, since the lowest states are too close to rank with confidence. DFT often gives a metal weak moments that the real one lacks, so this one's may not be real."]}, "run_times": {"this_calculation": ["r²SCAN single point with force-theorem magnetic anisotropy, stopped by an error (4 atoms, 384 k-points, spin-polarised): 27 s on 16 vCPUs (AMD EPYC)."]}}